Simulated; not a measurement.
{"formula": "C6H5BF2O2", "space_group": "P2_1/c", "property": "relaxed structure and formation energy", "method": {"name": "r²SCAN+rVV10", "program": "dft", "known_error": "On molecular and organic crystals with hydrogen in our tests, none with a Hubbard U, it put 14 formation energies 0.1 eV per atom below their measured enthalpies, and made volumes 5% too small, on average. Its competing phases and elements may have used any of our builds. Put on one zero, their energies agreed within 0.13 meV per atom in nine of ten, but about one magnetic run in fifty ended in another state."}, "notes": ["The hull is built from a list of measured and predicted phases of these elements, in the same method. Most of those were relaxed by a learned potential and then loosely by DFT, which in a few left the potential's cell as it was.", "The formation energy leaves out zero-point energy, which matters with so much hydrogen.", "The cohesive energy is relative to free atoms, and not to free molecules.", "An organic compound can lie far above the hull and still keep, since its bonds change only over high barriers.", "The groups are judged by their atoms' distances, and leave out bonds to metals.", "A label such as C1 counts that element's sites, in the structure's order.", "The formation energy is relative to graphite, H₂ molecules, α-rhombohedral B, O₂ molecules and F₂ molecules.", "In a crystal of molecules, the gap in r²SCAN+rVV10 was typically 35 to 45% narrower than by G₀W₀ in our tests."], "values": {"formation_energy_eV_per_atom": -0.724, "energy_above_hull_meV_per_atom": 292, "cohesive_energy_eV_per_atom": 5.21, "band_gap_eV": 3.75, "gap_is_direct": true, "least_direct_gap_eV": 3.75, "density_g_per_cm3": 1.72, "volume_Å3_per_atom": 9.55, "magnetic_order": "none", "covalent_groups_of_non_metals_per_formula_unit": {"C6H5BF2O2": 1}, "dimensions_of_bonding": 0, "is_polar": false, "nearest_neighbours_Å": {"H–O": 0.97, "C–H": 1.08, "B–O": 1.36, "C–F": 1.36, "C–C": 1.38}, "neighbours": {"C1, C3 and C6": "1 H at 1.08 Å and 2 C at 1.38 to 1.40 Å (C–C–C 118 to 120°)", "C2 and C5": "1 F at 1.36 Å and 2 C at 1.38 to 1.39 Å", "C4": "2 C at 1.39 and 1.40 Å (116° apart) and 1 B at 1.57 Å", "H1, H2 and H5": "1 C at 1.08 Å", "H3": "1 O at 0.97 Å, facing 1 O at 1.93 Å (O–H···O 149°)", "H4": "1 O at 0.98 Å, facing 1 O at 1.73 Å (O–H···O 176°)", "B": "2 O at 1.36 and 1.37 Å (119° apart) and 1 C at 1.57 Å", "O1 and O2": "1 H at 0.97 to 0.98 Å and 1 B at 1.36 to 1.37 Å", "F1 and F2": "1 C at 1.36 Å"}, "lowest_mixture_of_other_formulas": [{"formula": "H2BOF3·H2O", "space_group": "P2_1/c", "share_of_atoms": 0.417, "formation_energy_eV_per_atom": -1.934, "structure_is_from": "the Materials Project"}, {"formula": "C", "share_of_atoms": 0.344}, {"formula": "CH4", "space_group": "I-43m", "share_of_atoms": 0.156, "formation_energy_eV_per_atom": -0.258, "structure_is_from": "the Materials Project"}, {"formula": "HBO2", "space_group": "P2_1/c", "share_of_atoms": 0.083, "formation_energy_eV_per_atom": -2.038, "structure_is_from": "the Materials Project"}], "energy_above_that_mixture_meV_per_atom": 292}, "measured": ["Measured at 100 K: a = 4.153 Å, b = 5.114 Å, c = 30.732 Å and β = 90.07° (Madura et al., Crystal Growth & Design, 2014; COD 4512185). The relaxed volume is 6.3% smaller. In the measured cell, the relaxed fractional coordinates put every atom but H within 0.15 Å of its measured place, and every H within 0.25 Å. A measured place of H is often rough, above all where it was found with X-rays, which hardly see H and put it too near the atom that it is bonded to.", "Measured: volume 10.10 Å³/atom (100 K, diffraction).", "Measured: volume 10.03 Å³/atom (100 K, diffraction)."], "structure": {"cell": {"a": 3.976, "b": 5.085, "c": 30.265, "beta": 92.37}, "sites": [["C", "4e", 0.0475, 0.2623, 0.328], ["C", "4e", 0.0189, 0.7331, 0.1277], ["C", "4e", 0.0866, 0.5798, 0.2019], ["C", "4e", 0.2081, 0.5294, 0.1109], ["C", "4e", 0.2771, 0.1238, 0.6859], ["C", "4e", 0.3369, 0.1546, 0.6417], ["H", "4e", 0.0435, 0.595, 0.2369], ["H", "4e", 0.2036, 0.0777, 0.8172], ["H", "4e", 0.29, 0.608, 0.5464], ["H", "4e", 0.4812, 0.2278, 0.5162], ["H", "4e", 0.4904, 0.1843, 0.1306], ["B", "4e", 0.3015, 0.5056, 0.0613], ["O", "4e", 0.3189, 0.7182, 0.0336], ["O", "4e", 0.385, 0.2355, 0.5456], ["F", "4e", 0.1157, 0.0869, 0.901], ["F", "4e", 0.4138, 0.2015, 0.2155]], "relaxed_in": "r²SCAN+rVV10", "before_relaxation": {"source": "a measured one from the Crystallography Open Database", "space_group": "P2_1/c", "cell": {"a": 4.153, "b": 5.114, "c": 30.732, "beta": 90.07}, "sites": [["C", "4e", 0.0355, 0.2447, 0.3268], ["C", "4e", 0.0376, 0.7205, 0.1297], ["C", "4e", 0.0955, 0.5656, 0.2021], ["C", "4e", 0.2307, 0.5257, 0.1124], ["C", "4e", 0.2889, 0.1293, 0.6857], ["C", "4e", 0.3567, 0.1552, 0.642], ["H", "4e", 0.0531, 0.5771, 0.2324], ["H", "4e", 0.1724, 0.1192, 0.8168], ["H", "4e", 0.314, 0.643, 0.5466], ["H", "4e", 0.475, 0.231, 0.5223], ["H", "4e", 0.4883, 0.2051, 0.1321], ["B", "4e", 0.3246, 0.5055, 0.0627], ["O", "4e", 0.3397, 0.7164, 0.0357], ["O", "4e", 0.4046, 0.2327, 0.547], ["F", "4e", 0.0944, 0.1012, 0.8981], ["F", "4e", 0.4207, 0.1966, 0.2142]]}}, "notes_on_the_results": {"notes": ["DFT reaches this structure both by itself and after a learned potential has taken the relaxation's first steps. No distortion of lower symmetry was looked for, except any that an order of spins or orbitals brings, so the crystal may be unstable against one.", "Its volume ends 6% smaller than in the measured structure from which it began. The calculation leaves out thermal and zero-point expansion.", "The strongest bonds, judged by their lengths, form separate C₆H₅BO₂F₂ groups, and the shortest contact between those is H–O at 1.73 Å. Between atoms other than H it is O–O at 2.72 Å.", "Another structure of this formula, in space group P2_1/c too, made of separate C₆H₅BO₂F₂ molecules whose atoms are bonded differently, lies 6 meV per atom below the crystal. That structure has a formation energy of −0.730 eV per atom and 9.3 Å³ per atom, and is listed with 64 atoms in its primitive cell. On its own mesh of k-points, that structure's gap is 4.0 eV in r²SCAN+rVV10.", "No moments survive from a start with parallel spins.", "The band gap is direct, at the zone-boundary point k = (0.5, 0.5, 0). Here k is in the reciprocal axes of the conventional cell."]}, "run_times": {"relaxation_and_ground_state": ["The learned potential PET-MAD, first guess at the structure, which DFT may not use (64 atoms): 28 s on 4 vCPUs (Intel Xeon).", "r²SCAN+rVV10 single point, 2 runs (64 atoms, 24 k-points, spin-polarised): 19 to 26 s each on 16 vCPUs.", "r²SCAN+rVV10 relaxation, 5 runs (64 atoms): from 10 s (24 k-points, 2 steps) to 44 s (24 k-points, 13 steps) on 16 vCPUs, summing to 2.0 min.", "r²SCAN+rVV10 single point with band energies, 6 runs (64 atoms, 24 k-points): from 12 s (bands at 10 k-points) to 41 s (bands at 52 k-points) on 16 vCPUs, summing to 1.9 min.", "Together these used 75 vCPU-minutes."]}}